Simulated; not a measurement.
{"formula": "Ga2S3", "space_group": "R-3m", "property": "point defect", "of": {"defect": "Ga vacancy"}, "method": {"name": "r²SCAN+rVV10 supercell at one k-point, searched from several starting structures in PBEsol, corrected for its size, and set against HSE06's band edges", "program": "VASP 6.6.1, with our DFT code for the band edges and the permittivity, and pydefect 0.10.1 for the correction", "known_error": "This sort of defect wasn't checked systematically, but donors' levels deeper than 0.1 eV were 0.4 eV from measured ones on average, and anion vacancies' 0.6 eV; formation energies were 0.5 eV off for Schottky and Frenkel pairs, nearly all in halides, and a like calculation of neutral oxygen vacancies was 0.8 eV off."}, "caution": "Some of these results are doubtful; see the notes after them.", "values": {"stable_charges": null, "transition_levels": null, "formation_energy_with_fermi_level_at_valence_band_top_eV": null, "formation_energy_with_fermi_level_in_mid_gap_eV": null}, "structure": {"cell": {"a": 3.527, "c": 26.258}, "sites": [["Ga", "6c", 0, 0, 0.3979], ["S", "3a", 0, 0, 0], ["S", "6c", 0, 0, 0.2256]], "relaxed_in": "r²SCAN+rVV10", "starting_structure": "a calculated one from the Materials Cloud three-dimensional crystals database, as copied in the data set Massive Atomic Diversity"}, "ground_state": {"method": "r²SCAN+rVV10", "program": "our DFT code", "energy_above_hull_meV_per_atom": 144, "magnetic_order": "none"}, "notes_on_the_results": {"notes": ["The perfect crystal gains by a distortion that a defect or a carrier set off in another calculation, so it is probably unstable at 0 K, and these numbers are for the undistorted form.", "Charges from +1 to −3 were calculated, in a supercell of 60 atoms whose images lie 10.6 Å apart. There, at one mean-value k-point, away from Γ, VASP relaxed 29 defect structures with PBEsol, and then, with r²SCAN+rVV10, the best at each charge that the defect held. A relaxation stops, often at its first step in the second functional, once it is predicted to gain under 4 meV more in the first or 8 meV in the second, and that gain is counted. One that runs out of steps may have up to 50 meV left. The size correction (after Kumagai and Oba) uses a static permittivity taken as 9 to over 200 by axis. In our DFT code's perturbation theory with r²SCAN a polar vibration is imaginary, at 176i cm⁻¹, so the crystal has no static permittivity of its own, and that vibration is taken as real and very soft.", "In our DFT code's perturbation theory with r²SCAN a polar vibration at Γ is imaginary, at 176i cm⁻¹, so the crystal would distort, unless zero-point motion or heat holds it. The numbers below are for its undistorted form, and may include some of that distortion's gain. Any correction for the cell's size uses a stand-in for its permittivity. So they are printed only as calculated, and, whatever is said below, none counts as a value.", "The band edges are HSE06's, by our DFT code, 1.0 eV apart. Aligned by the mean electrostatic potential, HSE06's valence-band top lies 0.35 eV below r²SCAN+rVV10's, and its conduction-band bottom 0.16 eV above r²SCAN+rVV10's, whose gap is 0.50 eV with the supercell's settings. Unless it is said below, a deep level stays put while those edges move, so its depth changes by that edge's shift.", "The defect's levels aren't settled, since at a charge of −1, −2 and −3 the whole cell rearranged.", "These further numbers aren't settled. States at a charge of −1, −2 and −3 aren't counted, since the whole cell rearranged. If they are counted, then by r²SCAN+rVV10's own states, at −1, −2 and −3, (−2/−3) lies 0.51 eV below the conduction-band bottom, and the uncounted state at a charge of −1 misses being stable by 0.52 eV. The formation energy in mid-gap is then −1.97 eV, under the conditions of growth that favour the defect most.", "The remaining notes are on the crystal's structure and ground state.", "The crystal lies 144 meV per atom above another structure of this formula, a measured one (COD 8101056) in space group Cc.", "At its size, the gap in r²SCAN+rVV10 is typically 20 to 40% too narrow, by our tests, and can be under half the real one."]}, "run_times": {"this_property": ["Our DFT code, r²SCAN single point, 2 runs (5 atoms): 2 s (100 k-points) and 5 s (512 k-points) on 4 vCPUs.", "Our DFT code, r²SCAN single point with band energies, 3 runs (5 atoms): from 4 s (338 k-points, bands at 51 k-points) to 5 s (338 k-points, bands at 144 k-points) on 4 vCPUs, summing to 13 s.", "Our DFT code, HSE06 single point with band energies (5 atoms, 169 k-points, bands at 3 k-points): 33 s on 16 vCPUs (AMD EPYC).", "Our DFT code, r²SCAN DFPT Γ-point phonons, permittivity and Born charges with their ground state (5 atoms, 338 k-points, further k-points of its own for the field's response): 80 s on 4 vCPUs (Intel Xeon 6975P-C).", "pydefect, finite-size charge corrections, 32 runs: 3 to 5 s each on 4 vCPUs, summing to 1.9 min.", "Its runs, timed or not, include those on the perfect crystal, and any on an element, but not those behind its hull of competing phases."]}}